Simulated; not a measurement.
{"formula": "Ag2ZnBr2Cl2", "space_group": "Pmn2_1", "property": "refractive index and optical absorption", "method": {"name": "r²SCAN+rVV10 by independent particles, moved to HSE06's gap, without excitons, local fields, phonons or spin–orbit coupling", "program": "dft", "known_error": "In our tests on 54 crystals with direct gaps over 1.2 eV, it missed the refractive index measured below the gap by 3% on average, while Abbe numbers were about a quarter too high, and absorption near the edge was often only half the measured."}, "notes": ["The onsets share the error of HSE06's gap. In our tests on 80 compounds of Cu or Ag, HSE06 missed the measured gap by 0.35 eV on average, and was usually too narrow.", "The remaining notes are on the crystal's structure and ground state.", "r²SCAN+rVV10 puts Cu's and Ag's filled d levels too high, so such a compound's gap is typically 1 to 2 eV too narrow, and can close."], "caution": "The crystal's structure or ground state is in some doubt; see the notes after the results.", "structure": {"cell": {"a": 7.644, "b": 7.388, "c": 6.434}, "sites": [["Ag", "4b", 0.206, 0.1922, 0], ["Zn", "2a", 0, 0.6855, 0.0197], ["Br", "4b", 0.2632, 0.8414, 0.9181], ["Cl", "2a", 0, 0.4219, 0.8362], ["Cl", "2a", 0, 0.6468, 0.3659]], "relaxed_in": "r²SCAN+rVV10", "starting_structure": "a calculated one, made by putting other elements into a structure from the Materials Project or the Crystallography Open Database and relaxing it with the learned potential PET-OMat"}, "values": {"refractive_index_at_long_wavelengths": 1.91, "electronic_permittivity": 3.65, "refractive_index_at_589_nm": 1.96, "refractive_index_at_589_nm_by_polarisation": {"along a": 1.94, "along b": 1.96, "along c": 1.97}, "birefringence_at_long_wavelengths": 0.023, "birefringence_at_589_nm": 0.028, "abbe_number": 26, "onset_of_direct_absorption_at_1_per_μm_eV": 3.71, "onset_above_band_gap_eV": 0.15, "onset_of_direct_absorption_at_10_per_μm_eV": 4.96, "direct_absorption_at_589_nm_per_μm": 0, "efficiency_of_an_ideal_solar_cell_0.5_μm_thick_by_direct_absorption_percent": 0.6}, "ground_state": {"method": "r²SCAN+rVV10", "program": "dft", "energy_above_hull_meV_per_atom": 54, "magnetic_order": "none"}, "notes_on_the_results": {"notes": ["Every transition is moved up by 0.98 eV, which makes the least direct gap 3.57 eV, as in HSE06. That is also its band gap.", "The transition across r²SCAN+rVV10's least direct gap, at Γ, is weak: its Kane energy 2|p|²/m is 0.70 eV, as a mean over polarisations (2.1 along a, 0.00 along b and 0.00 along c). The first transition at that point whose mean Kane energy is 1 eV or more lies 0.15 eV higher.", "Some polarisation reaches 1 per μm at 3.60 eV, and at 3.73 eV all of them do, a spread of 0.12 eV. By axis, it is first reached at 3.60 eV along a, 3.72 eV along b and 3.73 eV along c.", "Up to 11 eV, the mean ε₂, smoothed by 0.1 eV, has peaks of 1.9 at 5.6 eV, 5.0 at 8.2 eV and 5.1 at 10.0 eV.", "The remaining notes are on the crystal's structure and ground state.", "The crystal's relaxation moved far from the starting structure."]}, "run_times": {"this_property": ["HSE06 single point with band energies (14 atoms, 36 k-points, bands at 6 k-points): 28 s on 16 vCPUs (AMD EPYC).", "r²SCAN+rVV10 single point with independent-particle optics (14 atoms, 48 k-points, 24-point k-mesh for the optics, 144 bands, k·p interpolation between the k-points): 2.2 min on 4 vCPUs (Intel Xeon).", "r²SCAN+rVV10 single point with independent-particle optics (14 atoms, 48 k-points, 1 k-point for the optics, 29 empty bands): 80 s on 4 vCPUs (Intel Xeon).", "Together these used 22 vCPU-minutes."]}}